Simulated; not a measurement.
{"formula": "C12H14CdCl2N2", "space_group": "P2_1/c", "property": "relaxed structure and formation energy", "method": {"name": "r²SCAN+rVV10", "program": "dft", "known_error": "On molecular and organic crystals with hydrogen in our tests, none with a Hubbard U, it put 14 formation energies 0.1 eV per atom below their measured enthalpies, and made volumes 5% too small, on average. Its competing phases and elements may have used any of our builds. Put on one zero, their energies agreed within 0.13 meV per atom in nine of ten, but about one magnetic run in fifty ended in another state."}, "notes": ["The hull is built from a list of measured and predicted phases of these elements, in the same method. Most of those were relaxed by a learned potential and then loosely by DFT, which in a few left the potential's cell as it was.", "The formation energy leaves out zero-point energy, which matters with so much hydrogen.", "An organic compound can lie far above the hull and still keep, since its bonds change only over high barriers.", "The groups are judged by their atoms' distances, and leave out bonds to metals.", "A label such as H1 counts that element's sites, in the structure's order.", "The formation energy is relative to N₂ molecules, H₂ molecules, hcp Cd, graphite and Cl₂ molecules.", "Our list of phases has no other structure of this formula, so none was compared.", "The gap in r²SCAN+rVV10 is typically 20 to 30% too narrow, by our tests."], "values": {"formation_energy_eV_per_atom": -0.197, "energy_above_hull_meV_per_atom": 148, "cohesive_energy_eV_per_atom": 4.67, "band_gap_eV": 3.74, "gap_is_direct": false, "least_direct_gap_eV": 4.02, "density_g_per_cm3": 1.95, "volume_Å3_per_atom": 10.16, "magnetic_order": "none", "covalent_groups_of_non_metals_per_formula_unit": {"C6H7N": 2}, "dimensions_of_bonding": 1, "is_polar": false, "nearest_neighbours_Å": {"H–C": 1.08, "N–C": 1.34, "C–C": 1.38, "N–Cd": 2.36, "H–Cl": 2.55}, "neighbours": {"N": "2 C at 1.34 Å (119° apart) and 1 Cd at 2.36 Å", "H1, H2, H3, H4, H5, H6 and H7": "1 C at 1.08 to 1.09 Å", "Cd": "2 N at 2.36 Å (180° apart) and 4 Cl at 2.66 Å [CdN₂Cl₄ octahedron]", "C1 and C5": "1 H at 1.08 to 1.09 Å and 2 C at 1.38 to 1.39 Å (C–C–C 119 to 120°)", "C2 and C4": "1 H at 1.08 to 1.09 Å, 1 N at 1.34 Å and 1 C at 1.39 Å (N–C–C 122 to 123°)", "C3": "3 C (2 at 1.39 and 1 at 1.50 Å)", "C6": "3 H at 1.09 Å and 1 C at 1.50 Å", "Cl": "1 H at 2.55 Å (bonded to another atom) and 2 Cd at 2.66 Å (Cd–Cl–Cd 91°)"}, "shortest_distances_of_other_pairs_Å": {"Cd–Cd": 3.79}, "lowest_mixture_of_other_formulas": [{"formula": "Cd(NH3)2Cl2", "space_group": "C2/m", "share_of_atoms": 0.355, "formation_energy_eV_per_atom": -0.738, "structure_is_from": "the Materials Project"}, {"formula": "CH4", "space_group": "I-43m", "share_of_atoms": 0.323, "formation_energy_eV_per_atom": -0.258, "structure_is_from": "the Materials Project"}, {"formula": "C", "share_of_atoms": 0.323}], "energy_above_that_mixture_meV_per_atom": 148}, "structure": {"cell": {"a": 3.79, "b": 14.585, "c": 11.398, "beta": 88.74}, "sites": [["N", "4e", 0.0087, 0.1563, 0.0525], ["H", "4e", 0.0717, 0.0891, 0.6403], ["H", "4e", 0.0143, 0.5721, 0.1119], ["H", "4e", 0.2279, 0.6979, 0.5989], ["H", "4e", 0.2499, 0.1254, 0.2069], ["H", "4e", 0.2982, 0.2095, 0.7697], ["H", "4e", 0.3609, 0.646, 0.1493], ["H", "4e", 0.4149, 0.5685, 0.031], ["Cd", "2a", 0, 0, 0], ["C", "4e", 0.0544, 0.1604, 0.614], ["C", "4e", 0.1107, 0.7219, 0.5185], ["C", "4e", 0.093, 0.685, 0.9925], ["C", "4e", 0.152, 0.1811, 0.1538], ["C", "4e", 0.1792, 0.228, 0.6876], ["C", "4e", 0.2284, 0.6145, 0.0757], ["Cl", "4e", 0.5104, 0.0339, 0.8419]], "relaxed_in": "r²SCAN+rVV10", "before_relaxation": {"source": "a measured one from the Crystallography Open Database", "space_group": "P2_1/c", "cell": {"a": 3.873, "b": 14.613, "c": 11.899, "beta": 92.45}, "sites": [["N", "4e", 0.0033, 0.1547, 0.0547], ["H", "4e", 0.0051, 0.1001, 0.6466], ["H", "4e", 0.094, 0.5817, 0.0959], ["H", "4e", 0.2264, 0.7028, 0.5862], ["H", "4e", 0.234, 0.1321, 0.2064], ["H", "4e", 0.2429, 0.2152, 0.7658], ["H", "4e", 0.4156, 0.6475, 0.1251], ["H", "4e", 0.4331, 0.5758, 0.0239], ["Cd", "2a", 0, 0, 0], ["C", "4e", 0.0054, 0.1641, 0.6217], ["C", "4e", 0.1275, 0.7207, 0.5123], ["C", "4e", 0.1324, 0.6876, 0.9841], ["C", "4e", 0.1369, 0.1794, 0.156], ["C", "4e", 0.1422, 0.2312, 0.6914], ["C", "4e", 0.2818, 0.617, 0.0642], ["Cl", "4e", 0.4794, 0.0337, 0.852]]}}, "measured": ["Measured at an unlisted temperature: a = 3.873 Å, b = 14.613 Å, c = 11.899 Å and β = 92.45° (Hu et al., CrystEngComm, 2003; COD 7216325). The relaxed volume is 6.4% smaller. In the measured cell, the relaxed fractional coordinates put every atom but H within 0.26 Å of its measured place, and every H within 0.40 Å. A measured place of H is often rough, above all where it was found with X-rays, which hardly see H and put it too near the atom that it is bonded to."], "notes_on_the_results": {"notes": ["DFT reaches this structure both by itself and after a learned potential has taken the relaxation's first steps. No distortion of lower symmetry was looked for, except any that an order of spins or orbitals brings, so the crystal may be unstable against one.", "Its volume ends 6% smaller than in the measured structure from which it began. The calculation leaves out thermal and zero-point expansion.", "Through its 2 N and 4 Cl, Cd shares edges with 2 Cd. That count leaves out C.", "The strongest bonds, judged by their lengths, form chains, and the shortest contact between those is H–H at 2.21 Å. Between atoms other than H it is C–C at 3.50 Å.", "No moments survive from a start with parallel spins.", "The band gap is indirect, from Γ to the zone-boundary point k = (0.5, 0, 0). The least direct gap lies at the zone-boundary point k = (0.5, 0, 0). Here k is in the reciprocal axes of the conventional cell."]}, "run_times": {"relaxation_and_ground_state": ["The learned potential PET-MAD, first guess at the structure, which DFT may not use (62 atoms): 34 s on 4 vCPUs (AMD EPYC).", "r²SCAN+rVV10 single point, 2 runs (62 atoms, spin-polarised): 12 s (12 k-points) and 13 s (20 k-points) on 16 vCPUs (AMD EPYC).", "r²SCAN+rVV10 relaxation, 5 runs (62 atoms): from 9 s (16 k-points, 2 steps) to 38 s (12 k-points, 13 steps) on 16 vCPUs (AMD EPYC), summing to 2.0 min.", "r²SCAN+rVV10 single point with band energies, 2 runs (62 atoms, 16 k-points): 14 s (bands at 14 k-points) and 35 s (bands at 86 k-points) on 16 vCPUs (AMD EPYC).", "Together these used 53 vCPU-minutes."]}}